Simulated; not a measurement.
{"formula": "C8H20Cu3N2O14P4", "space_group": "P-1", "property": "orbital make-up of the electronic states", "method": {"name": "r²SCAN+rVV10, with Löwdin's projections of the states", "program": "our DFT code", "known_error": "In our tests on 61 crystals, our DFT code and VASP agreed within 0.05 eV on a centre and 1 point on a share nine times in ten, but another choice of orbitals often changes a share by 10 to 60% of itself, and typically moves a centre by 0.1 eV, or by 0.3 for an early metal's d and 0.7 for a metal's p."}, "notes": ["Our DFT code projects the states on free atoms' orbitals, made orthogonal by Löwdin's method, and our own script averages over energy, so counts and shares are approximate.", "A shell's centre is the mean energy of the middle 80% of its filled states, over all its element's atoms, and its marks are the means around their 10% and 90% points. Its count includes its share of the bonds, so a formally empty shell has one too.", "Energies are from the valence-band top, and states are counted down to −12 eV. A shell may have gaps between its marks, so its centre is a mean and needn't be a level. Weight in a distant band can pull a mark far out, and the centre too.", "The shares of the highest filled and the lowest empty state are means over any states that are degenerate with them. Those within 0.3 eV can differ, since a flatter band nearby can outweigh that state.", "The rest of the states lies in shells that aren't named, such as most elements' outer s, or in no orbital, as between the atoms. Most metals' empty p shells aren't projected on, so their neighbours' counts and shares take in part of that weight.", "The remaining notes are on the crystal's structure and ground state.", "r²SCAN binds monovalent Cu in oxides too weakly against divalent Cu and the metal, by about 0.1 eV for each Cu atom in our test against measurement. So it makes Cu₂O unstable against CuO and Cu, though the real one is stable.", "Without a U, the gap in r²SCAN+rVV10 of a compound with moments on an open d shell can be several times too narrow.", "r²SCAN+rVV10 can choose the wrong magnetic order, or give one to a crystal that really has none."], "caution": "Some of these results are doubtful; see the notes after them.", "values": {"filled_shells": {"N 2p": {"electrons_per_atom": 3.5, "centre_eV": -7.38, "lower_mark_eV": -10.4, "upper_mark_eV": -3.5}, "H 1s": {"electrons_per_atom": 0.6, "centre_eV": -5.9, "lower_mark_eV": -10.3, "upper_mark_eV": -3.4}, "Cu 3d": {"electrons_per_atom": 9.2, "centre_eV": -1.91, "lower_mark_eV": -4.5, "upper_mark_eV": -0.6}, "C 2p": {"electrons_per_atom": 3.0, "centre_eV": -5.38, "lower_mark_eV": -9.0, "upper_mark_eV": -2.3}, "P 3p": {"electrons_per_atom": 1.3, "centre_eV": -5.71, "lower_mark_eV": -9.1, "upper_mark_eV": -2.4}, "O 2p": {"electrons_per_atom": 5.0, "centre_eV": -3.54, "lower_mark_eV": -7.1, "upper_mark_eV": -1.0}}, "shares_within_0.3_eV_of_the_valence_band_top_percent": {"O 2p": 56, "Cu 3d": 33, "C 2p": 4, "P 3p": 1, "the rest": 5}, "shares_within_0.3_eV_of_the_conduction_band_bottom_percent": {"Cu 3d": 64, "O 2p": 28, "P 3p": 2, "the rest": 6}, "shares_of_the_highest_filled_state_percent": {"O 2p": 60, "Cu 3d": 31, "C 2p": 3, "P 3p": 1, "N 2p": 1, "the rest": 4}, "shares_of_the_lowest_empty_state_percent": {"Cu 3d": 66, "O 2p": 24, "P 3p": 2, "the rest": 7}, "other_spins_edge_below_the_valence_band_top_eV": 0.08, "other_spins_edge_above_the_conduction_band_bottom_eV": 0.12, "top_and_bottom_have_opposite_spins": false}, "structure": {"cell": {"a": 6.958, "b": 8.062, "c": 9.111, "alpha": 112.83, "beta": 90.88, "gamma": 93.3}, "sites": [["N", "2i", 0.3491, 0.6151, 0.0722], ["H", "2i", 0.1697, 0.4236, 0.8889], ["H", "2i", 0.1924, 0.4357, 0.582], ["H", "2i", 0.2707, 0.7258, 0.0811], ["H", "2i", 0.2958, 0.572, 0.159], ["H", "2i", 0.3568, 0.5359, 0.8253], ["H", "2i", 0.4006, 0.2495, 0.965], ["H", "2i", 0.4333, 0.2219, 0.7636], ["H", "2i", 0.4808, 0.1776, 0.2142], ["H", "2i", 0.4662, 0.839, 0.6016], ["H", "2i", 0.5217, 0.3772, 0.3895], ["Cu", "1a", 0, 0, 0], ["Cu", "2i", 0.1467, 0.7667, 0.5001], ["C", "2i", 0.2473, 0.2333, 0.3789], ["C", "2i", 0.321, 0.4727, 0.9087], ["C", "2i", 0.4448, 0.3178, 0.8871], ["C", "2i", 0.4593, 0.2385, 0.3422], ["P", "2i", 0.1037, 0.3521, 0.2843], ["P", "2i", 0.1422, 1, 0.3042], ["O", "2i", 0.0719, 0.9893, 0.6626], ["O", "2i", 0.1011, 0.2495, 0.1041], ["O", "2i", 0.0964, 0.6405, 0.6443], ["O", "2i", 0.1739, 0.9221, 0.1228], ["O", "2i", 0.2018, 0.5413, 0.3257], ["O", "2i", 0.221, 0.3079, 0.5477], ["O", "2i", 0.2544, 0.8928, 0.3776]], "relaxed_in": "r²SCAN+rVV10", "starting_structure": "a measured one from the Crystallography Open Database"}, "ground_state": {"method": "r²SCAN+rVV10", "program": "our DFT code", "energy_above_hull_meV_per_atom": 164, "magnetic_order": "ferrimagnetic", "kind_of_order_is_decided_in_this_method": false}, "notes_on_the_results": {"notes": ["What a shell has below the lowest energy that is counted, as in the 2s bands of N, O and F, is left out, so its count can be short. That limit may run through a band here, so the marks and centres of N 2p and H 1s may depend on it.", "The remaining notes are on the crystal's structure and ground state.", "The magnetic order is undecided, since the lowest states are too close to rank with confidence."]}, "run_times": {"this_property": ["Our DFT code, r²SCAN+rVV10 single point with density of states (51 atoms, 48 k-points, 448-point k-mesh for the density of states, spin-polarised): 17 min on 16 vCPUs (AMD EPYC)."]}}